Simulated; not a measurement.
{"formula": "MnFe4SiB2", "space_group": "I4/mcm", "property": "magnetocrystalline anisotropy and orbital moments", "method": {"name": "r²SCAN with spin–orbit coupling, in the projected form, by second variation, summed by tetrahedra, without the spins' canting", "program": "dft", "known_error": "On 20 ferromagnetic metals in our tests, given their measured structures and orders, it had the measured easy direction for 16 and the anisotropy constant within a factor of two for 10, but another order can reverse its sign. r²SCAN has no unique form for spins that can tilt. On 60 random magnets with small cells, in the DFT code but with smearing, older PAW data and coarser k-meshes, the spin–orbit part in its multicollinear form, which we trust less, differed from the projected form's by a median of 21%, and had the other sign for 6."}, "notes": ["The anisotropy is for 0 K, and includes the dipolar energy. We haven't tested the orbital moments against measurements.", "The remaining notes are on the crystal's structure and ground state.", "r²SCAN puts the magnetic metals Cr, Fe and Co too low in energy beside many of their compounds, so one that has been made can seem unstable, most of all where that element is among its competing phases.", "r²SCAN can give a metal moments that are too large, or that the real one lacks, and can choose the wrong order."], "structure": {"cell": {"a": 5.557, "c": 10.23}, "sites": [["Mn", "4c", 0, 0, 0], ["Fe", "16l", 0.167, 0.667, 0.1393], ["Si", "4a", 0, 0, 0.25], ["B", "8h", 0.3805, 0.8805, 0]], "relaxed_in": "r²SCAN", "starting_structure": "a calculated one from the Materials Project"}, "values": {"anisotropy_constant_MJ_per_m3": -0.48, "anisotropy_energy_meV_per_magnetic_atom": -0.048, "easy_plane_at_right_angles_to": "c", "direction_is_clear_of_the_k_point_error": true, "field_that_turns_it_out_of_the_plane_T": 0.75, "spin_magnetisation_T": 1.62, "orbital_moments_μB": {"spins along c": {"Mn": 0.021, "Fe": 0.046, "Si": -0.002}, "spins along a": {"Mn": 0.017, "Fe": 0.043, "Si": -0.001}}}, "measured": ["Measured on Fe4MnSiB2 (alloy, tetragonal Cr5B3 type, I4/mcm): saturation moment per atom 1.065 μB (5 K, SQUID magnetometry)."], "ground_state": {"method": "r²SCAN", "program": "dft", "energy_above_hull_meV_per_atom": 31, "magnetic_order": "ferromagnetic"}, "notes_on_the_results": {"notes": ["Spin–orbit coupling is added to the collinear state by second variation. In r²SCAN the spin moments within atomic spheres are Mn 2.59, Fe 2.21, Si −0.12, B −0.13 μB. The magnetic atoms are taken to be those of Mn and Fe.", "The spins lie in the plane at right angles to c. Along c they cost 0.048 meV per magnetic atom more, so K = −0.48 MJ/m³, to within about 0.01 from the k-points and how they are summed.", "In meV per magnetic atom, the energy along a less that along c is made of −0.048 from spin–orbit coupling in second variation with smearing, +0.001 from removing the smearing and +0.000 from the dipolar fields between the atoms (without a sample's shape). Half the change in each element's spin–orbit energy is Mn −0.001, Fe −0.046, Si +0.000, B +0.000. That splits what two elements cause together equally between them, and would add up to the first part if second order were exact.", "Orbital moments are means over a site's atoms, projected on orthogonalised (Löwdin) atomic orbitals, in second variation, and positive where parallel to the atom's spin.", "As a magnet it has no easy axis, and so no magnetic hardness.", "The dipolar part is summed over the spin density of the run without spin–orbit coupling. It leaves out each atom's field on itself, taking an atom to be all the points that lie nearest to it.", "In its projected form, r²SCAN sees the spin density only along the direction that is being tested, so a tilt of the spins away from that direction has no exchange field. Symmetry lets the spins cant when they lie along some of these directions. The projected form leaves out the energy of that canting, which can exceed the whole anisotropy, and reverse its sign.", "The finest k-mesh has 1,960 points. The directions' energies are summed on it by tetrahedra, which have no smearing but converge more slowly with the k-mesh. The density, the spin and orbital moments and the elements' shares have a Gaussian smearing of 0.1 eV. The PAW data and the cutoff, of 561 eV, are the defaults of the DFT code."]}, "run_times": {"this_property": ["r²SCAN single point (16 atoms, 245 k-points, spin-polarised): 17 s on 4 vCPUs (Intel Xeon).", "NumPy and SciPy, dipolar sum over the spin density: 6 s on 4 vCPUs (Intel Xeon).", "r²SCAN single point with force-theorem magnetic anisotropy, continued from the converged state (16 atoms, 245 k-points, 1,960-point k-mesh for the non-self-consistent bands, spin-polarised): 4.5 min on 4 vCPUs (Intel Xeon).", "Together these used 19 vCPU-minutes."]}}